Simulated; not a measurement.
{"formula": "Cu3MoO3F3", "space_group": "R3", "property": "orbital make-up of the electronic states", "method": {"name": "r²SCAN, with Löwdin's projections of the states", "program": "our DFT code", "known_error": "In our tests on 61 crystals, our DFT code and VASP agreed within 0.05 eV on a centre and 1 point on a share nine times in ten, but another choice of orbitals often changes a share by 10 to 60% of itself, and typically moves a centre by 0.1 eV, or by 0.3 for an early metal's d and 0.7 for a metal's p."}, "notes": ["Our DFT code projects the states on free atoms' orbitals, made orthogonal by Löwdin's method, and our own script averages over energy, so counts and shares are approximate.", "A shell's centre is the mean energy of the middle 80% of its filled states, over all its element's atoms, and its marks are the means around their 10% and 90% points. Its count includes its share of the bonds, so a formally empty shell has one too.", "What a shell has below the lowest energy that is counted, as in the 2s bands of N, O and F, is left out, so its count can be short.", "Energies are from the valence-band top, and states are counted down to −12 eV. A shell may have gaps between its marks, so its centre is a mean and needn't be a level. Weight in a distant band can pull a mark far out, and the centre too.", "The shares of the highest filled and the lowest empty state are means over any states that are degenerate with them. Those within 0.3 eV can differ, since a flatter band nearby can outweigh that state.", "The rest of the states lies in shells that aren't named, such as most elements' outer s, or in no orbital, as between the atoms. Most metals' empty p shells aren't projected on, so their neighbours' counts and shares take in part of that weight.", "The remaining notes are on the crystal's structure and ground state.", "r²SCAN binds monovalent Cu in oxides too weakly against divalent Cu and the metal, by about 0.1 eV for each Cu atom in our test against measurement. So it makes Cu₂O unstable against CuO and Cu, though the real one is stable.", "r²SCAN puts Cu's and Ag's filled d levels too high, so such a compound's gap is typically 0.8 to 1.5 eV too narrow, and can close."], "caution": "The crystal's structure or ground state is in some doubt; see the notes after the results.", "values": {"filled_shells": {"Cu 3d": {"electrons_per_atom": 9.7, "centre_eV": -0.98, "lower_mark_eV": -3.0, "upper_mark_eV": -0.2}, "Mo 4d": {"electrons_per_atom": 3.5, "centre_eV": -5.79, "lower_mark_eV": -7.8, "upper_mark_eV": -0.8}, "O 2p": {"electrons_per_atom": 4.9, "centre_eV": -5.61, "lower_mark_eV": -7.5, "upper_mark_eV": -2.8}, "F 2p": {"electrons_per_atom": 5.6, "centre_eV": -5.73, "lower_mark_eV": -7.5, "upper_mark_eV": -4.2}}, "shares_within_0.3_eV_of_the_valence_band_top_percent": {"Cu 3d": 88, "F 2p": 5, "O 2p": 4, "Mo 4d": 1, "the rest": 2}, "shares_within_0.3_eV_of_the_conduction_band_bottom_percent": {"Mo 4d": 55, "O 2p": 20, "Cu 3d": 9, "F 2p": 4, "the rest": 13}, "shares_of_the_highest_filled_state_percent": {"Cu 3d": 85, "O 2p": 7, "F 2p": 7, "the rest": 1}, "shares_of_the_lowest_empty_state_percent": {"Mo 4d": 58, "O 2p": 11, "Cu 3d": 5, "F 2p": 5, "the rest": 20}}, "structure": {"cell": {"a": 5.451, "c": 13.937}, "sites": [["Cu", "3a", 0, 0, 0], ["Cu", "3a", 0, 0, 0.1985], ["Cu", "3a", 0, 0, 0.5399], ["Mo", "3a", 0, 0, 0.7918], ["O", "9b", 0.0012, 0.2963, 0.8528], ["F", "9b", 0.0564, 0.6672, 0.358]], "relaxed_in": "r²SCAN", "starting_structure": "a calculated one from the Open Quantum Materials Database"}, "ground_state": {"method": "r²SCAN", "program": "our DFT code", "energy_above_hull_meV_per_atom": 93, "magnetic_order": "none"}, "notes_on_the_results": {"notes": ["The remaining notes are on the crystal's structure and ground state.", "The crystal's relaxation moved far from the starting structure."]}, "run_times": {"this_property": ["Our DFT code, r²SCAN single point with density of states (10 atoms, 7×7×7 k-mesh, 13×13×13 k-mesh for the density of states): 33 s on 16 vCPUs (AMD EPYC)."]}}